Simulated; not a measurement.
{"formula": "Y3Ag5Zn6", "space_group": "Immm", "property": "plasma frequency and Fermi velocity", "method": {"name": "r²SCAN", "program": "The DFT code and BoltzTraP2 26.3.1", "known_error": "In our tests on 28 metals, its plasma frequencies missed the measured ones by 13% in the median and were mostly too high, most of all in the magnets Fe and FeSn, at 1.7 and 2.6 times the measured."}, "notes": ["BoltzTraP2 interpolated the bands from 2349 irreducible k-points. The sums over the Fermi surface are at 300 K, without spin–orbit coupling. The plasma frequency is Drude's, unscreened. All electrons are taken to have one mean free path λ, which isn't calculated. Correlations that make electrons heavier are left out."], "values": {"plasma_frequency_eV": 4.08, "rms_fermi_velocity_1e5_m_per_s": 5.34, "resistivity_times_mean_free_path_1e-16_ohm_m2": 16.8, "lowest_plasma_frequency_eV": 3.24, "highest_plasma_frequency_eV": 4.89, "resistivity_times_mean_free_path_along_best_axis_1e-16_ohm_m2": 12.0, "resistivity_times_mean_free_path_along_worst_axis_1e-16_ohm_m2": 26.0}, "structure": {"cell": {"a": 4.347, "b": 9.379, "c": 12.972}, "sites": [["Y", "2a", 0, 0, 0], ["Y", "4i", 0, 0, 0.3026], ["Ag", "2d", 0.5, 0, 0.5], ["Ag", "8l", 0, 0.3529, 0.3313], ["Zn", "4h", 0, 0.195, 0.5], ["Zn", "8l", 0, 0.2854, 0.1263]], "relaxed_in": "r²SCAN", "starting_structure": "a calculated one from the Alexandria database"}, "ground_state": {"method": "r²SCAN", "program": "dft", "energy_above_hull_meV_per_atom": 60, "magnetic_order": "none"}, "notes_on_the_results": {"notes": ["The plasma frequency is 4.89 eV along a, 3.95 along c and 3.24 along b, with a root mean square of 4.08. On their own k-mesh, these sums have 0.42 states per eV and atom at the Fermi level.", "The resistivity times λ is 12.0 × 10⁻¹⁶ Ω m² along a, 17.6 along c and 26.0 along b, with a harmonic mean of 16.8."]}, "run_times": {"this_property": ["r²SCAN single point with band energies, 11 runs (14 atoms, 189 k-points): from 14 s (bands at 135 k-points) to 74 s (bands at 901 k-points) on 16 vCPUs (Intel Xeon), summing to 8.9 min.", "BoltzTraP2, band interpolation and Boltzmann transport, 5 runs (14 atoms, 9 bands): from 3 s (54 irreducible k-points) to 30 s (2,349 irreducible k-points) on 4 vCPUs (Intel Xeon), summing to 49 s.", "Together these used 2.4 vCPU-hours."]}}